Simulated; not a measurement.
{"formula": "Al4Sb3As", "space_group": "P-43m", "property": "shifts of the vibrations at Γ with pressure", "method": {"name": "harmonic modes at Γ, from force constants by displacements in r²SCAN+rVV10, in cells with 2% less and more volume, with the shape and atoms relaxed", "program": "The DFT code, with our own scripts for the modes and their slopes", "known_error": "In our tests on 14 insulators without moments, half of 62 measured slopes, all under 10 cm⁻¹ per GPa, were met within 0.4, and nine in ten within 1.1."}, "notes": ["A Grüneisen parameter is −d ln ν/d ln V, and a slope is that times the frequency over the bulk modulus, both at zero pressure and 0 K.", "In our tests, two codes' Grüneisen parameters differed by up to 0.15 for lines above 170 cm⁻¹, and mostly by up to 0.4 for those from 90 to 150, and none under 90 was compared. For a line near 90 cm⁻¹ that pressure softens fast, they were −5.9 and −4.4.", "Polar modes are taken at their transverse frequencies.", "The values leave out spin–orbit coupling.", "The remaining notes are on the crystal's structure and ground state.", "Without spin–orbit coupling, a narrow gap in r²SCAN+rVV10 of a compound of Sb, Te, Hg or Tl can be too wide as well as too narrow.", "With spin–orbit coupling a gap in r²SCAN+rVV10 is usually too narrow, so it needn't be nearer the real one than the gap without."], "values": {"highest_mode_slope_cm-1_per_GPa": 5.3, "highest_mode_gruneisen_parameter": 0.9, "least_gruneisen_parameter_of_modes_from_50_cm-1": -1.7, "modes": [{"frequency_cm-1": 73, "symmetry": "T1", "allowed_in": "neither Raman nor infrared", "gruneisen_parameter": -1.7, "slope_cm-1_per_GPa": -2.0, "kinetic_energy_and_motion": "Sb 82%, Al 18%"}, {"frequency_cm-1": 79, "symmetry": "T2", "allowed_in": "Raman and infrared", "gruneisen_parameter": -1.6, "slope_cm-1_per_GPa": -2.1, "kinetic_energy_and_motion": "Sb 51%, As 28%, Al 21%"}, {"frequency_cm-1": 172, "symmetry": "T2", "allowed_in": "Raman and infrared", "gruneisen_parameter": 1.08, "slope_cm-1_per_GPa": 3.0, "kinetic_energy_and_motion": "Sb 61%, As 38%"}, {"frequency_cm-1": 298, "symmetry": "T2", "allowed_in": "Raman and infrared", "gruneisen_parameter": 1.75, "slope_cm-1_per_GPa": 8.5, "kinetic_energy_and_motion": "Al 78%; stretches Al–Sb and Al–As"}, {"frequency_cm-1": 301, "symmetry": "T1", "allowed_in": "neither Raman nor infrared", "gruneisen_parameter": 1.52, "slope_cm-1_per_GPa": 7.5, "kinetic_energy_and_motion": "Al 82%, Sb 18%; stretches Al–Sb"}, {"frequency_cm-1": 326, "symmetry": "T2", "allowed_in": "Raman and infrared", "gruneisen_parameter": 1.15, "slope_cm-1_per_GPa": 6.1, "kinetic_energy_and_motion": "Al 79%; stretches Al–Sb"}, {"frequency_cm-1": 349, "symmetry": "A1", "allowed_in": "Raman", "gruneisen_parameter": 1.14, "slope_cm-1_per_GPa": 6.5, "kinetic_energy_and_motion": "Al 100%; stretches Al–As"}, {"frequency_cm-1": 359, "symmetry": "E", "allowed_in": "Raman", "gruneisen_parameter": 0.9, "slope_cm-1_per_GPa": 5.3, "kinetic_energy_and_motion": "Al 100%; stretches Al–Sb"}], "bulk_modulus_GPa": 61}, "structure": {"cell": {"a": 6.035}, "sites": [["Al", "4e", 0.2402, 0.2402, 0.2402], ["Sb", "3c", 0, 0.5, 0.5], ["As", "1a", 0, 0, 0]], "relaxed_in": "r²SCAN+rVV10", "starting_structure": "an ordered model of a disordered alloy, made by putting other elements into a structure from the Materials Project or the Crystallography Open Database and relaxing it with the learned potential PET-OMat"}, "ground_state": {"method": "r²SCAN+rVV10", "program": "dft", "energy_above_hull_meV_per_atom": 25, "magnetic_order": "none"}, "notes_on_the_results": {"notes": ["A separate calculation of its harmonic spectrum, by frozen waves, found no imaginary mode at its own wavevectors."]}, "run_times": {"this_property": ["r²SCAN+rVV10 relaxation in a fixed cell, 3 runs (8 atoms, 256 k-points): from 6 s (2 steps) to 8 s (3 steps) on 16 vCPUs (AMD EPYC), summing to 21 s.", "r²SCAN+rVV10 finite-difference Γ-point phonons with their ground state, 3 runs (8 atoms, 5×5×5 k-mesh): 20 to 28 s each on 16 vCPUs (AMD EPYC), summing to 69 s.", "Together these used 24 vCPU-minutes."]}}